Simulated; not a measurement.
{"material": "amorphous SiO₂/largely crystalline HfO₂ with an oxide layer of 75% V and 25% Tc", "family": "dipole layers between amorphous silica and largely crystalline hafnia", "design": {"dopant": "Tc", "codopant": "V", "share": 75}, "added_cations_1e14_per_cm2": {"Tc": 1.81, "V": 5.44}, "method": "Learned potentials made this structure. NEP89 quenched the two films, and PET-MAD relaxed them, and then, with every mass set to 25 u, melted the middle of the stack at 5000 K, held it at 3200 K for 4.5 ps, cooled it to 1400 K in 9 ps and then to 100 K, and relaxed it. r²SCAN at 500 eV (PAW, Γ point, dipole correction) then relaxed it for up to 12 steps, towards 0.12 eV/Å. Atoms tagged 0 stayed where the potentials put them, and those tagged 2 moved as one body. The undoped stacks' and crystalline oxides' values were calculated beforehand in the DFT code, with the same PAW files. A threshold shift is the vacuum step of a blank, which is the same stack with a layer of HfO₂, less this stack's. In trials with Tc alone, no chain of bonds joined the silica to the hafnia in 8 of 11 cells. The shift of such a cell is that of two separate faces with the oxide between them, and not of a bonded gate stack.", "check_against_measurements": "This method missed its check: for six elements, differences between mean shifts were 0.32 V off, where 0.25 was allowed and predicting no change gives 0.44. That supports a large change's direction, and not its size. The other quantities are unchecked. No measured shift was compared for Tc. No measured shift was compared for V.", "limits": "There is no silicon channel, gate metal or fixed charge, and the layer was put at the interface by hand. The potentials have no explicit long-range electrostatics. PET-MAD's energies favour large dipoles more than r²SCAN's do, so it probably exaggerates differences between layers. The slab's free faces can set its gap. The melt's height is fixed by an assumed volume for each oxide, which the added thickness mostly repeats.", "note": "This is one small glass. Its step scatters from glass to glass by 0.6 to 1.2 V, depending on the layer, so only the mean of many is a prediction. A state's shares are as the DFT code divides it among the atoms, and another division would give other shares.", "zero_of_the_shifts": "The blank only adds HfO₂ to HfO₂, which should shift nothing, yet its vacuum step lies 0.26 ± 0.05 V from that of the stack with no layer, for an unknown cause. So the zero of these shifts is unsure by about that much, and those from the blank were mostly more negative than the measured ones. This layer's mean shift is negative from the blank and positive from the stack with no layer, so the calculation doesn't show which way it moves a threshold.", "r2SCAN": {"vacuum_step_hafnia_less_silica_eV": -0.039, "slab_gap_eV": 0.731, "highest_filled_state_shares": {"O": 0.93, "Si": 0.0, "Hf": 0.06, "Tc": 0.0, "V": 0.0}, "lowest_empty_state_shares": {"O": 0.45, "Si": 0.01, "Hf": 0.0, "Tc": 0.46, "V": 0.08}, "threshold_shift_V": -0.508, "largest_force_left_eV_per_angstrom": 0.074, "dopants": {"Tc": {"effective_coordination_number": 3.97, "oxygen_bond_angstrom": 1.729, "share_of_its_oxygens_on_Si": 0.11, "share_of_its_oxygens_on_Hf": 0.33}, "V": {"effective_coordination_number": 3.73, "oxygen_bond_angstrom": 1.699, "share_of_its_oxygens_on_Si": 0.32, "share_of_its_oxygens_on_Hf": 0.32}}, "Si_O_Si_bridges": 44, "oxygens_on_one_Si": 8, "O_O_bonds": 0}, "structure_from_the_learned_potentials": {"cell_angstrom": [10.5, 10.5, 31.0], "elements": "O O Si Si O O O O O Si O O O Si Si Si O O Si O Si O O Si O Si O Si O O O O O O O Si Si O Si O Si Si Si O O O Si Si O Si O O O O Si O O Si O O O O O O Si O O O O O Si O Hf O O O O Hf Hf Hf O O O O O Hf O Hf O Hf O O O O Hf Hf O O Hf O O O Hf Hf Hf O O O O Hf O O Hf O O Hf Hf O O O O O O O O Hf O Hf O O O O Hf O O O Hf Hf O Hf O O Hf O O Tc O O O O V O O O O O O O O O O O V V V O O V O O O O Tc V", "tags": "010111000101001111101011001110110110000000100001010000011011101101010011221212221111212121112222121211121222112221121122122111121112122122211212111111111111111111111111111111", "positions_angstrom": [[4.548, 9.423, 6.469], [9.631, 3.596, 9.616], [1.286, 8.733, 9.078], [0.813, 0.876, 10.088], [3.461, 0.058, 12.636], [4.021, 2.261, 11.224], [8.358, 1.677, 8.639], [8.595, 7.397, 7.932], [8.01, 4.345, 7.744], [4.667, 5.496, 10.204], [7.079, 8.586, 5.979], [9.805, 0.621, 10.639], [4.397, 6.359, 8.856], [4.321, 5.8, 7.359], [8.781, 5.642, 13.288], [2.94, 1.539, 12.163], [8.911, 8.676, 10.268], [8.956, 4.503, 12.141], [9.693, 4.761, 10.713], [0.946, 1.65, 8.621], [9.348, 7.401, 9.36], [2.76, 8.645, 8.39], [5.965, 1.43, 9.872], [2.341, 3.716, 14.295], [8.089, 6.135, 5.753], [7.242, 4.876, 6.4], [6.033, 3.582, 14.414], [4.703, 2.465, 9.792], [6.036, 0.348, 13.677], [6.336, 0.711, 5.497], [9.993, 6.714, 13.214], [3.296, 5.32, 11.012], [6.229, 2.314, 7.536], [0.166, 8.434, 16.928], [2.045, 4.943, 13.287], [0.662, 1.818, 7.01], [0.393, 9.435, 6.403], [3.767, 2.085, 8.471], [6.037, 2.273, 5.939], [2.039, 2.406, 6.434], [8.977, 3.139, 8.208], [6.831, 1.205, 8.537], [9.27, 9.792, 11.403], [0.237, 0.528, 6.104], [6.647, 10.227, 7.916], [4.456, 2.57, 5.798], [3.451, 2.866, 7.054], [0.598, 7.861, 12.973], [1.895, 8.942, 5.962], [1.961, 5.613, 11.82], [9.952, 2.892, 6.925], [6.951, 3.549, 5.427], [3.434, 4.455, 7.336], [9.718, 8.455, 5.81], [8.378, 7.651, 6.345], [5.191, 4.02, 9.758], [1.585, 1.643, 11.282], [3.227, 8.516, 6.816], [10.439, 9.184, 12.372], [0.758, 4.972, 10.987], [3.672, 2.029, 19.495], [3.613, 6.975, 6.489], [4.946, 5.956, 13.759], [5.694, 6.28, 11.171], [6.135, 9.835, 6.419], [8.934, 6.064, 10.136], [0.512, 7.299, 9.255], [1.739, 7.219, 12.012], [0.296, 9.447, 8.016], [5.799, 5.492, 6.793], [5.886, 6.764, 12.702], [1.476, 9.868, 10.191], [1.401, 0.096, 24.043], [5.236, 8.85, 23.564], [6.401, 7.012, 21.978], [0.032, 0.1, 25.516], [1.203, 7.109, 21.905], [9.238, 1.846, 25.143], [1.4, 7.096, 24.042], [9.238, 8.845, 25.146], [5.871, 8.136, 17.158], [2.765, 2.377, 13.527], [3.322, 5.429, 19.985], [3.983, 8.508, 19.378], [5.281, 7.099, 25.522], [4.249, 9.232, 17.537], [8.093, 0.096, 25.571], [10.105, 7.803, 18.766], [2.513, 1.846, 23.759], [7.439, 6.807, 20.335], [3.829, 3.444, 21.75], [6.864, 2.972, 17.946], [0.033, 7.099, 25.516], [8.092, 3.597, 25.57], [3.985, 8.845, 25.147], [6.649, 7.096, 24.048], [6.677, 8.782, 20.093], [10.485, 5.352, 23.559], [2.564, 7.184, 20.227], [7.761, 1.847, 23.76], [8.02, 10.179, 12.344], [9.143, 0.084, 21.805], [7.276, 3.47, 20.007], [1.4, 3.596, 24.042], [5.066, 8.908, 21.407], [8.092, 7.096, 25.573], [5.281, 0.098, 25.52], [7.762, 5.347, 23.759], [3.899, 7.226, 21.722], [4.85, 1.755, 21.51], [7.763, 8.846, 23.76], [5.281, 3.598, 25.522], [3.985, 5.346, 25.148], [9.265, 7.31, 21.104], [0.682, 3.632, 21.773], [3.986, 1.845, 25.149], [7.73, 0.127, 20.336], [9.714, 3.941, 17.145], [10.486, 8.851, 23.559], [5.235, 5.351, 23.565], [0.635, 6.159, 19.489], [0.032, 3.598, 25.514], [2.84, 3.597, 25.57], [5.207, 0.513, 17.514], [0.908, 1.602, 19.566], [10.436, 1.754, 21.462], [8.78, 2.132, 20.375], [6.65, 0.095, 24.048], [6.431, 0.048, 21.978], [8.648, 4.942, 20.544], [3.514, 4.188, 15.321], [2.841, 0.096, 25.571], [10.437, 5.482, 21.288], [10.485, 1.851, 23.557], [2.514, 8.847, 23.756], [1.168, 0.161, 21.922], [9.237, 5.346, 25.144], [6.649, 3.597, 24.048], [5.234, 1.852, 23.564], [4.71, 5.187, 21.422], [1.147, 8.673, 19.773], [2.84, 7.096, 25.569], [10.476, 9.059, 21.447], [2.513, 5.347, 23.758], [7.244, 1.254, 15.679], [7.947, 0.565, 14.084], [7.954, 7.431, 15.67], [0.941, 3.403, 15.079], [8.818, 1.899, 13.609], [2.15, 2.794, 17.396], [1.33, 7.615, 16.03], [6.137, 5.282, 19.874], [7.828, 0.441, 18.201], [7.414, 6.464, 13.105], [5.402, 8.312, 12.865], [4.257, 9.494, 15.17], [0.815, 5.961, 16.131], [8.968, 9.961, 14.805], [6.406, 3.555, 21.852], [9.286, 9.37, 19.64], [1.337, 8.21, 14.39], [6.24, 1.642, 20.037], [10.288, 4.518, 15.801], [5.189, 4.759, 15.035], [4.731, 9.774, 13.625], [8.934, 4.891, 14.73], [6.126, 5.489, 16.354], [6.735, 1.365, 17.385], [8.199, 6.916, 18.312], [3.924, 0.009, 21.414], [2.533, 0.063, 17.765], [2.794, 7.84, 16.794], [2.326, 1.61, 18.559], [7.054, 6.94, 16.874]]}, "structure_after_r2SCAN": {"cell_angstrom": [10.5, 10.5, 31.0], "elements": "O O Si Si O O O O O Si O O O Si Si Si O O Si O Si O O Si O Si O Si O O O O O O O Si Si O Si O Si Si Si O O O Si Si O Si O O O O Si O O Si O O O O O O Si O O O O O Si O Hf O O O O Hf Hf Hf O O O O O Hf O Hf O Hf O O O O Hf Hf O O Hf O O O Hf Hf Hf O O O O Hf O O Hf O O Hf Hf O O O O O O O O Hf O Hf O O O O Hf O O O Hf Hf O Hf O O Hf O O Tc O O O O V O O O O O O O O O O O V V V O O V O O O O Tc V", "tags": "010111000101001111101011001110110110000000100001010000011011101101010011221212221111212121112222121211121222112221121122122111121112122122211212111111111111111111111111111111", "positions_angstrom": [[4.548, 9.423, 6.469], [9.615, 3.594, 9.617], [1.286, 8.733, 9.078], [0.767, 0.87, 10.081], [3.308, 0.008, 12.591], [3.978, 2.195, 11.213], [8.358, 1.677, 8.639], [8.595, 7.397, 7.932], [8.01, 4.345, 7.744], [4.608, 5.477, 10.202], [7.079, 8.586, 5.979], [9.758, 0.608, 10.616], [4.397, 6.359, 8.856], [4.321, 5.8, 7.359], [8.671, 5.633, 13.269], [2.864, 1.517, 12.145], [8.873, 8.676, 10.257], [8.849, 4.497, 12.116], [9.636, 4.754, 10.72], [0.946, 1.65, 8.621], [9.342, 7.405, 9.364], [2.76, 8.645, 8.39], [5.963, 1.435, 9.868], [2.242, 3.677, 14.281], [8.089, 6.135, 5.753], [7.242, 4.876, 6.4], [5.895, 3.491, 14.402], [4.682, 2.441, 9.803], [5.895, 0.282, 13.596], [6.336, 0.711, 5.497], [9.88, 6.701, 13.17], [3.216, 5.338, 10.977], [6.229, 2.314, 7.536], [-0.059, 8.318, 16.918], [2.004, 4.928, 13.285], [0.662, 1.818, 7.01], [0.393, 9.435, 6.403], [3.767, 2.085, 8.471], [6.037, 2.273, 5.939], [2.039, 2.406, 6.434], [8.977, 3.139, 8.208], [6.831, 1.205, 8.537], [9.201, 9.797, 11.4], [0.237, 0.528, 6.104], [6.647, 10.227, 7.916], [4.456, 2.57, 5.798], [3.451, 2.866, 7.054], [0.492, 7.847, 12.972], [1.895, 8.942, 5.962], [1.901, 5.611, 11.832], [9.952, 2.892, 6.925], [6.951, 3.549, 5.427], [3.434, 4.455, 7.336], [9.718, 8.455, 5.81], [8.378, 7.651, 6.345], [5.135, 4.003, 9.773], [1.511, 1.663, 11.272], [3.227, 8.516, 6.816], [10.366, 9.181, 12.36], [0.692, 4.954, 11.024], [3.345, 1.859, 19.456], [3.613, 6.975, 6.489], [4.844, 5.875, 13.729], [5.643, 6.23, 11.17], [6.135, 9.835, 6.419], [8.917, 6.068, 10.126], [0.512, 7.299, 9.255], [1.659, 7.211, 12.035], [0.296, 9.447, 8.016], [5.799, 5.492, 6.793], [5.78, 6.718, 12.701], [1.455, 9.874, 10.188], [1.076, -0.037, 23.997], [4.91, 8.717, 23.518], [6.104, 6.872, 21.92], [-0.293, -0.033, 25.47], [0.898, 6.967, 21.857], [8.913, 1.712, 25.098], [1.075, 6.963, 23.996], [8.913, 8.711, 25.1], [5.586, 8.056, 17.149], [2.716, 2.358, 13.504], [3.048, 5.316, 19.916], [3.691, 8.425, 19.35], [4.956, 6.966, 25.476], [3.969, 9.15, 17.555], [7.767, -0.038, 25.526], [9.825, 7.678, 18.767], [2.187, 1.713, 23.714], [7.134, 6.676, 20.29], [3.538, 3.315, 21.667], [6.633, 2.886, 17.876], [-0.292, 6.966, 25.471], [7.767, 3.463, 25.524], [3.66, 8.711, 25.101], [6.324, 6.963, 24.002], [6.38, 8.653, 20.043], [10.16, 5.219, 23.513], [2.275, 7.05, 20.197], [7.435, 1.713, 23.714], [7.948, 10.201, 12.33], [8.831, -0.046, 21.78], [6.986, 3.353, 19.975], [1.075, 3.463, 23.997], [4.767, 8.793, 21.375], [7.767, 6.962, 25.527], [4.956, -0.035, 25.475], [7.436, 5.214, 23.713], [3.597, 7.1, 21.679], [4.56, 1.628, 21.45], [7.438, 8.712, 23.714], [4.956, 3.465, 25.476], [3.659, 5.212, 25.102], [8.993, 7.19, 20.971], [0.374, 3.498, 21.714], [3.66, 1.712, 25.103], [7.446, 0.002, 20.301], [9.563, 3.794, 17.067], [10.161, 8.717, 23.514], [4.909, 5.218, 23.519], [0.351, 6.018, 19.436], [-0.293, 3.464, 25.469], [2.515, 3.464, 25.524], [4.925, 0.44, 17.438], [0.574, 1.452, 19.491], [10.126, 1.626, 21.43], [8.476, 1.996, 20.334], [6.325, -0.038, 24.003], [6.125, -0.058, 21.914], [8.35, 4.82, 20.491], [3.391, 4.129, 15.339], [2.515, -0.038, 25.525], [10.145, 5.345, 21.242], [10.16, 1.718, 23.512], [2.189, 8.713, 23.71], [0.858, 0.039, 21.861], [8.912, 5.213, 25.099], [6.324, 3.463, 24.002], [4.909, 1.718, 23.518], [4.416, 5.057, 21.37], [0.861, 8.541, 19.74], [2.514, 6.963, 25.524], [10.175, 8.947, 21.416], [2.188, 5.213, 23.712], [7.042, 1.153, 15.638], [7.795, 0.594, 14.081], [7.694, 7.505, 15.628], [0.806, 3.343, 14.979], [8.554, 1.995, 13.596], [1.832, 2.721, 17.379], [1.118, 7.54, 16.03], [5.844, 5.153, 19.818], [7.56, 0.33, 18.145], [7.311, 6.465, 13.106], [5.263, 8.254, 12.819], [4.094, 9.426, 15.086], [0.631, 5.872, 16.084], [8.962, 10.1, 14.744], [6.107, 3.404, 21.792], [9.005, 9.275, 19.595], [1.169, 8.188, 14.413], [5.938, 1.511, 19.914], [10.146, 4.419, 15.75], [5.06, 4.682, 15.014], [4.584, 9.716, 13.561], [8.794, 4.881, 14.709], [5.98, 5.426, 16.312], [6.454, 1.272, 17.393], [7.917, 6.829, 18.249], [3.625, -0.114, 21.367], [2.241, -0.029, 17.661], [2.594, 7.744, 16.777], [1.998, 1.497, 18.501], [6.823, 6.93, 16.823]]}, "run_times": ["melt and quench of 2 cells with the learned potential PET-MAD, 64 runs (174 atoms): 2,580 to 5,944 s each on 4 vCPUs (AMD EPYC, Intel Xeon).", "r²SCAN relaxation, 127 runs (174 atoms): 127 to 1,290 s each on 16 vCPUs (AMD EPYC, Intel Xeon).", "HSE06 single point, 4 runs (174 atoms): 1,443 to 2,003 s each on 16 vCPUs (Intel Xeon)."]}